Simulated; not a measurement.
{"formula": "LiCeUSe4", "space_group": "Imma", "property": "orbital make-up of the electronic states", "method": {"name": "r²SCAN+rVV10, with Löwdin's projections of the states", "program": "our DFT code", "known_error": "In our tests on 61 crystals, our DFT code and VASP agreed within 0.05 eV on a centre and 1 point on a share nine times in ten, but another choice of orbitals often changes a share by 10 to 60% of itself, and typically moves a centre by 0.1 eV, or by 0.3 for an early metal's d and 0.7 for a metal's p."}, "notes": ["Our DFT code projects the states on free atoms' orbitals, made orthogonal by Löwdin's method, and our own script averages over energy, so counts and shares are approximate.", "A shell's centre is the mean energy of the middle 80% of its filled states, over all its element's atoms, and its marks are the means around their 10% and 90% points. Its count includes its share of the bonds, so a formally empty shell has one too.", "In reality the 5f states of U are much changed by spin–orbit coupling and by correlation, which are left out, so their figures are only a rough guide.", "The shares of the highest filled and the lowest empty state are means over any states that are degenerate with them. Those within 0.3 eV can differ, since a flatter band nearby can outweigh that state.", "The rest of the states lies in shells that aren't named, such as most elements' outer s, or in no orbital, as between the atoms. Most metals' empty p shells aren't projected on, so their neighbours' counts and shares take in part of that weight.", "The d shells of Ce and U are wide enough to take in part of the neighbours' states, so their weight in the filled states can be too high.", "These states are calculated without spin–orbit coupling, which would split Ce 4f and Se 4p.", "The remaining notes are on the crystal's structure and ground state.", "r²SCAN leaves the 4f electron of trivalent Ce at the Fermi level, which can make an insulator a metal. A partly filled 4f shell has several states in r²SCAN, and a calculation can end in one that is up to 0.1 eV per atom above the lowest.", "A partly filled 5f shell has several states in r²SCAN, and a calculation can end in one that is up to 0.1 eV per atom above the lowest, with another gap and another ranking of the magnetic orders.", "The ground state's moments on uranium are the spins alone, without the orbital moments that spin–orbit coupling brings. The real moments on uranium, and their order, may be quite different, or they may vanish.", "r²SCAN puts the filled 5f levels of uranium too high and the empty ones too low, so the real gap may be much wider than r²SCAN's.", "r²SCAN+rVV10 can choose the wrong magnetic order, or give one to a crystal that really has none."], "values": {"filled_shells": {"Ce 5d": {"electrons_per_atom": 1.7, "centre_eV": null, "lower_mark_eV": null, "upper_mark_eV": -2.2}, "Ce 4f": {"electrons_per_atom": 1.2, "centre_eV": -0.23, "lower_mark_eV": -2.1, "upper_mark_eV": 0.0}, "U 6d": {"electrons_per_atom": 2.3, "centre_eV": null, "lower_mark_eV": null, "upper_mark_eV": -2.5}, "U 5f": {"electrons_per_atom": 2.8, "centre_eV": -1.23, "lower_mark_eV": -2.6, "upper_mark_eV": -0.6}, "Se 4p": {"electrons_per_atom": 4.6, "centre_eV": -2.78, "lower_mark_eV": -3.9, "upper_mark_eV": -1.9}}, "shares_within_0.3_eV_of_the_valence_band_top_percent": {"Ce 4f": 97, "U 5f": 2}, "shares_within_0.3_eV_of_the_conduction_band_bottom_percent": {"U 5f": 78, "Se 4p": 9, "Ce 5d": 5, "Ce 4f": 4, "U 6d": 1, "the rest": 2}, "shares_of_the_highest_filled_state_percent": {"Ce 4f": 98, "U 5f": 1}, "shares_of_the_lowest_empty_state_percent": {"U 5f": 79, "Se 4p": 8, "Ce 5d": 6, "Ce 4f": 4, "U 6d": 1, "the rest": 2}}, "structure": {"cell": {"a": 8.382, "b": 8.454, "c": 11.847}, "sites": [["Li", "4e", 0, 0.25, 0.6203], ["Ce", "4a", 0, 0, 0], ["U", "4c", 0.25, 0.25, 0.25], ["Se", "8h", 0, 0.0185, 0.251], ["Se", "8i", 0.2465, 0.25, 0.0118]], "relaxed_in": "r²SCAN+rVV10", "starting_structure": "a calculated one from the Alexandria database"}, "ground_state": {"method": "r²SCAN+rVV10", "program": "our DFT code", "energy_above_hull_meV_per_atom": 92, "magnetic_order": "antiferromagnetic"}, "notes_on_the_results": {"notes": ["Part of Ce 5d lies far down, among the s bands, which pull its lower mark down to −11.5 eV, and can pull its centre too, which comes out at −3.75 eV, so neither is given as a value.", "Part of U 6d lies far down, among the s bands, which pull its lower mark down to −12.9 eV, and can pull its centre too, which comes out at −4.42 eV, so neither is given as a value.", "Energies are from the valence-band top, and states are counted down to −12 eV, or −17 for Ce 5d, U 6d and Se 4p. A shell may have gaps between its marks, so its centre is a mean and needn't be a level. Weight in a distant band can pull a mark far out, and the centre too."]}, "run_times": {"this_property": ["Our DFT code, r²SCAN+rVV10 single point with density of states, 2 runs (28 atoms, 245-point k-mesh for the density of states, spin-polarised): 13 min (100 k-points) and 15 min (48 k-points) on 16 vCPUs (Intel Xeon)."]}}